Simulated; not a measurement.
{"formula": "BaSrCaWO6", "space_group": "P-1", "property": "electric field gradients and quadrupole couplings", "method": {"name": "r²SCAN", "program": "dft", "known_error": "In our tests on 74 crystals, 83 quadrupole couplings of various elements lay typically 10% from the measured ones, and within 25% four times in five, though small ones can be far off."}, "notes": ["The gradients are for atoms at rest. Vzz is the tensor's principal value of largest size. A coupling is the size of eQVzz/h, for the isotope's tabulated quadrupole moment Q (Stone, IAEA, INDC(NDS)-0833, 2021). A site's number counts its element's sites in the structure's order.", "Spin–orbit coupling is left out, which can move the gradients at and beside W. In our tests it moved some heavy elements' by next to nothing, and Bi's in Bi₂Se₃ by over half.", "We haven't compared a gradient at W1 and W2 with measurement, so the known error doesn't cover it.", "The remaining notes are on the crystal's structure and ground state.", "In a wide-gap oxide of Ti, V, Nb, Ta, Mo or W, the gap in r²SCAN is typically 0 to 15% below the measured edge of absorption, by our tests."], "caution": "Some of these results are doubtful; see the notes after them.", "structure": {"cell": {"a": 5.884, "b": 5.885, "c": 8.31, "alpha": 90.38, "beta": 90.29, "gamma": 89.8}, "sites": [["Ba", "2i", 0.004, 0.5146, 0.7498], ["Sr", "2i", 0.498, 0.0227, 0.7505], ["Ca", "1a", 0, 0, 0], ["Ca", "1h", 0.5, 0.5, 0.5], ["W", "1b", 0, 0, 0.5], ["W", "1e", 0.5, 0.5, 0], ["O", "2i", 0.0675, -0.0166, 0.2731], ["O", "2i", 0.2053, 0.2516, 0.5217], ["O", "2i", 0.2432, 0.3003, 0.985], ["O", "2i", 0.2518, 0.7982, 0.5439], ["O", "2i", 0.3077, 0.7606, 0.9581], ["O", "2i", 0.4515, 0.5401, 0.2274]], "relaxed_in": "r²SCAN", "starting_structure": "a calculated one from the Materials Project"}, "values": {"sites": {"Ba": {"Vzz_1e21_V_per_m2": -2.78, "asymmetry": 0.82, "isotope": "137Ba", "quadrupole_coupling_size_MHz": 15.9, "highest_NQR_line_MHz": 8.79}, "Sr": {"Vzz_1e21_V_per_m2": -6.4, "asymmetry": 0.34, "isotope": "87Sr", "quadrupole_coupling_size_MHz": 47.2, "highest_NQR_line_MHz": 7.79}, "Ca1": {"Vzz_1e21_V_per_m2": -0.8, "asymmetry": 0.92, "isotope": "43Ca", "quadrupole_coupling_size_MHz": 0.79, "highest_NQR_line_MHz": 0.154}, "Ca2": {"Vzz_1e21_V_per_m2": -0.88, "asymmetry": 0.26, "isotope": "43Ca", "quadrupole_coupling_size_MHz": 0.87, "highest_NQR_line_MHz": 0.185}, "W1": {"Vzz_1e21_V_per_m2": -4.69, "asymmetry": 0.24}, "W2": {"Vzz_1e21_V_per_m2": -4.81, "asymmetry": 0.64}, "O1": {"Vzz_1e21_V_per_m2": -0.66, "asymmetry": 0.43, "Vzz_axis": "at 70° to its shortest bond (to W)", "isotope": "17O", "quadrupole_coupling_size_MHz": 0.409, "highest_NQR_line_MHz": 0.119}, "O2": {"Vzz_1e21_V_per_m2": 0.62, "asymmetry": 0.52, "Vzz_axis": "at 75° to its shortest bond (to W)", "isotope": "17O", "quadrupole_coupling_size_MHz": 0.386, "highest_NQR_line_MHz": 0.111}, "O3": {"Vzz_1e21_V_per_m2": 0.46, "asymmetry": 0.52, "Vzz_axis": "at 82° to its shortest bond (to W)", "isotope": "17O", "quadrupole_coupling_size_MHz": 0.287, "highest_NQR_line_MHz": 0.082}, "O4": {"Vzz_1e21_V_per_m2": 0.67, "asymmetry": 0.8, "Vzz_axis": "at 36° to its shortest bond (to W)", "isotope": "17O", "quadrupole_coupling_size_MHz": 0.414, "highest_NQR_line_MHz": 0.113}, "O5": {"Vzz_1e21_V_per_m2": -0.81, "asymmetry": 0.72, "Vzz_axis": "at 72° to its shortest bond (to W)", "isotope": "17O", "quadrupole_coupling_size_MHz": 0.499, "highest_NQR_line_MHz": 0.138}, "O6": {"Vzz_1e21_V_per_m2": -0.48, "asymmetry": 0.62, "Vzz_axis": "at 78° to its shortest bond (to W)", "isotope": "17O", "quadrupole_coupling_size_MHz": 0.294, "highest_NQR_line_MHz": 0.083}}}, "ground_state": {"method": "r²SCAN", "program": "dft", "energy_above_hull_meV_per_atom": 14, "magnetic_order": "none"}, "notes_on_the_results": {"notes": ["By Löwdin's projections, O1's p orbital along the axis of Vzz holds 1.67 electrons, and the two across it 1.65 each on average; O4's p orbital along the axis of Vzz holds 1.64 electrons, and the two across it 1.66 each on average; O5's p orbital along the axis of Vzz holds 1.67 electrons, and the two across it 1.65 each on average. These counts move charge from anions to cations, so they compare only between sites with like neighbours, and to about 0.03 electron. In our tests an imbalance of under 0.2 electron followed the gradient poorly.", "Where the asymmetry is near 1, Vzz's sign and axis say little."]}, "run_times": {"this_property": ["r²SCAN single point with electric field gradients (20 atoms, 150 k-points): 13 s on 16 vCPUs (AMD EPYC).", "r²SCAN single point (20 atoms, 150 k-points): 18 s on 16 vCPUs (AMD EPYC).", "Together these used 8.3 vCPU-minutes."]}}